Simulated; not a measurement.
{"formula": "Ca2MoO4", "space_group": "Pbca", "property": "relaxed structure and formation energy", "method": {"name": "r²SCAN+U (U = 2.7 eV on Mo)", "program": "our DFT code", "known_error": "On oxides and halides with a U in our tests, it missed measured formation enthalpies by 0.03 eV per atom and volumes by 1% on average. Its competing phases and elements may have used one too. Put on one zero, their energies agreed within 0.13 meV per atom in nine of ten, but about one magnetic run in fifty ended in another state."}, "notes": ["A learned potential took the relaxation's first steps, and DFT finished it. No distortion of lower symmetry was looked for, except any that an order of spins or orbitals brings, so the crystal may be unstable against one.", "The hull is built from a list of measured and predicted phases of these elements, in the same method. Most of those were relaxed by a learned potential and then loosely by DFT, which in a few left the potential's cell as it was.", "The energies of the metals with a U, and of O₂, F₂ and Cl₂, each have a shift that is fitted to measured formation enthalpies.", "A label such as O1 counts that element's sites, in the structure's order.", "The formation energy is relative to fcc Ca, Mo's fitted energy and O₂'s fitted energy.", "In r²SCAN+U, our DFT code puts Mo₂O₃, of which our lists have no measured sample, 0.2 eV per Mo below a mixture of Mo and MoO₂, with the metal at its fitted energy. VASP, whose U acts on other orbitals, puts it 0.1 eV above. So the energy of a reaction in which trivalent Mo changes its valence is unsure by a few tenths of an eV per Mo, which can bear on the energy above the hull. The U also works against Mo–Mo bonds, and removes the pairs of MoO₂'s measured structure.", "The gap in r²SCAN+U may be too narrow, but a U on Mo or W can also open a gap in a crystal that is really a metal.", "r²SCAN+U can choose the wrong magnetic order, or give one to a crystal that really has none."], "caution": "Some of these results are doubtful; see the notes after them.", "values": {"formation_energy_eV_per_atom": -2.803, "energy_above_hull_meV_per_atom": 22, "band_gap_eV": 1.58, "gap_is_direct": false, "least_direct_gap_eV": 1.6, "density_g_per_cm3": 4.31, "volume_Å3_per_atom": 13.2, "magnetic_order": "antiferromagnetic", "kind_of_order_is_decided_in_this_method": true, "net_moment_μB_per_formula_unit": 0.0, "dimensions_of_bonding": 3, "is_polar": false, "nearest_neighbours_Å": {"Mo–O": 2.01, "Ca–O": 2.26}, "neighbours": {"Ca": "6 O at 2.26 to 2.58 Å", "Mo": "6 O (2 at 2.01, 2 at 2.02 and 2 at 2.11 Å) [MoO₆ octahedron]", "O1": "1 Mo at 2.01 Å and 3 Ca (1 at 2.26, 1 at 2.32 and 1 at 2.38 Å)", "O2": "2 Mo at 2.02 and 2.11 Å (150° apart) and 3 Ca (1 at 2.33, 1 at 2.54 and 1 at 2.58 Å)"}, "shortest_distances_of_other_pairs_Å": {"Ca–Mo": 3.08, "Ca–Ca": 3.55, "Mo–Mo": 3.98}, "lowest_mixture_of_other_formulas": [{"formula": "CaMoO3", "space_group": "P2_1/c", "share_of_atoms": 0.714, "formation_energy_eV_per_atom": -2.637, "structure_is_from": "the Materials Project"}, {"formula": "CaO", "space_group": "Fm-3m", "share_of_atoms": 0.286, "formation_energy_eV_per_atom": -3.293, "structure_is_from": "the Materials Project"}], "energy_above_that_mixture_meV_per_atom": 22}, "structure": {"cell": {"a": 5.575, "b": 5.692, "c": 11.647}, "sites": [["Ca", "8c", 0.0089, 0.0553, 0.35], ["Mo", "4a", 0, 0, 0], ["O", "8c", 0.0875, 0.0356, 0.8334], ["O", "8c", 0.1971, 0.2103, 0.5333]], "relaxed_in": "r²SCAN+U (U = 2.7 eV on Mo)", "before_relaxation": {"source": "a calculated one from the Alexandria database", "space_group": "Pbca", "cell": {"a": 5.645, "b": 5.793, "c": 11.79}, "sites": [["Ca", "8c", 0.0121, 0.0602, 0.3487], ["Mo", "4a", 0, 0, 0], ["O", "8c", 0.0908, 0.035, 0.8326], ["O", "8c", 0.2002, 0.1912, 0.5323]]}}, "notes_on_the_results": {"notes": ["Through its 6 O, Ca shares a face with 1 Mo, edges with 1 Ca and 2 Mo, and corners with 10 Ca (Ca–O–Ca 105 to 154°) and 2 Mo. Through its 6 O, Mo shares faces with 2 Ca, edges with 4 Ca, and corners with 4 Ca and 4 Mo (Mo–O–Mo 150°).", "Without a learned potential's first steps, DFT ends in a similar structure, which isn't clearly lower.", "Another structure of this formula, one built by analogy in space group Immm, lies 87 meV per atom above the crystal.", "Occupations of the d shells' natural orbitals, out of 1 for each spin, with U = 2.7 eV on Mo: Mo, majority 0.98, 0.97, 0.38, 0.32, 0.29 and minority 0.34, 0.31, 0.24, 0.20, 0.18.", "The electrons with a U may settle in several states, and this is the lowest that a search found in this cell.", "The band gap is indirect, from the zone-boundary point k = (0.5, 0.5, 0) to Γ. The least direct gap lies at the zone-boundary point k = (0.5, 0.5, 0). Here k is in the reciprocal axes of the conventional cell."]}, "run_times": {"relaxation_and_ground_state": ["The learned potential PET-MAD, first guess at the structure, which DFT may not use (28 atoms): 15 s on 4 vCPUs (AMD EPYC).", "Our DFT code, r²SCAN+U single point, 21 runs (28 atoms): from 17 s (24 k-points, light settings) to 39 s (24 k-points, spin-polarised) on 4 vCPUs (AMD EPYC), summing to 9.3 min.", "Our DFT code, r²SCAN+U single point, 27 runs (spin-polarised): from 9 s (28 atoms, 24 k-points, light settings) to 88 s (28 atoms, 100 k-points) on 16 vCPUs, summing to 14 min.", "Our DFT code, r²SCAN+U search for the lowest filling of the orbitals, 4 runs (28 atoms, 8 k-points, spin-polarised, light settings): 31 s to 8.2 min each on 4 vCPUs (AMD EPYC), summing to 15 min.", "Our DFT code, r²SCAN+U relaxation, 6 runs (spin-polarised): from 14 s (28 atoms, 18 k-points, 6 steps) to 2.6 min (56 atoms, 12 k-points, 8 steps) on 16 vCPUs, summing to 5.2 min.", "Our DFT code, r²SCAN+U single point with band energies, 2 runs (28 atoms, 100 k-points, spin-polarised): 30 s (bands at 17 k-points) and 33 s (bands at 77 k-points) on 16 vCPUs (AMD EPYC).", "Together these used 7.0 vCPU-hours."]}}